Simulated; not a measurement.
{"material": "amorphous Si₁₂Sb₁₁Te₇₇", "family": "chalcogenide glasses", "design": {"Ge": 0, "As": 0, "Sb": 11, "Si": 12, "Ga": 0, "chalcogens": {"Te": 100}}, "nominal_atomic_percent": {"Si": 12, "Sb": 11, "Te": 77.0}, "method": "One small cell of this glass, which a learned potential quenched from the melt. r²SCAN-D3 in the DFT code relaxed the atoms without spin, in a cell whose volume the potential had set, and HSE06 was run on the result. A gap lies between a cell's highest filled and lowest empty levels at Γ. The gap without tail states leaves about four orbitals per hundred atoms out of each band. The formation energy is from the elements' crystals, with no correction. The quench is many orders of magnitude faster than any real melt's, and the glass has no hydrogen or pores, so a deposited film may be denser or lighter. This composition may crystallise or unmix when it is really melted. In tests r²SCAN-D3 lowered the potential's resting cells by 20 to 75 meV/atom, so the potential's structures are approximate. No glass with Sb and without Ge was compared with measurements. In such selenides this potential has given Sb four Se at 2.72 Å, where measured Ge–Ga–Sb–Se glasses have three at 2.58 Å, so this network may be its artefact.", "check_against_measurements": "None of these values has been checked against measurements.", "atoms_in_the_cell": {"Sb": 8, "Si": 10, "Te": 61}, "shows_crystalline_order": false, "formation_energy_ev_per_atom": 0.029, "r2scan_gap_ev": 0.394, "r2scan_gap_without_tail_states_ev": 1.121, "hse06_gap_ev": 0.551, "hse06_gap_without_tail_states_ev": 1.458, "relaxation": {"converged": true, "steps": 24, "energy_change_ev": -2.788, "largest_force_left_ev_per_angstrom": 0.034}, "structure_from_the_learned_potential": {"cubic_cell_side_angstrom": 14.135, "positions_angstrom": {"Sb": [[7.06, 0.679, 11.822], [12.353, 5.968, 4.015], [13.202, 6.076, 9.856], [2.446, 5.214, 11.942], [9.572, 14.055, 8.562], [5.681, 6.729, 10.569], [4.565, 5.294, 2.452], [9.383, 7.211, 8.473]], "Si": [[5.649, 9.369, 10.273], [0.094, 2.966, 3.734], [8.689, 8.861, 11.767], [6.971, 3.001, 4.771], [13.465, 3.479, 12.679], [1.137, 10.851, 5.384], [5.556, 1.195, 7.653], [12.249, 12.922, 5.892], [10.911, 1.199, 11.676], [3.204, 9.419, 2.642]], "Te": [[1.194, 13.615, 11.259], [1.335, 0.919, 2.975], [11.216, 0.883, 4.896], [8.857, 7.719, 1.166], [4.977, 10.938, 12.13], [9.44, 13.262, 0.826], [0.968, 4.549, 0.143], [11.59, 5.091, 12.303], [6.948, 4.558, 1.015], [11.032, 4.969, 8.107], [5.375, 8.151, 2.617], [2.498, 3.321, 6.522], [7.281, 9.573, 13.734], [14.08, 13.502, 7.554], [6.804, 13.883, 0.344], [6.927, 10.773, 5.944], [9.946, 13.033, 11.209], [5.671, 5.113, 5.024], [3.519, 11.939, 2.577], [0.376, 11.015, 0.257], [10.905, 9.456, 1.81], [0.843, 6.88, 7.604], [8.986, 2.686, 12.336], [12.854, 7.537, 1.731], [3.23, 12.281, 5.304], [6.628, 3.282, 8.625], [6.633, 13.248, 8.589], [11.136, 9.221, 12.219], [0.506, 10.79, 7.849], [13.32, 11.646, 3.958], [1.517, 5.021, 4.101], [13.231, 2.532, 6.069], [9.472, 6.149, 4.203], [8.364, 2.871, 2.679], [11.921, 1.717, 9.422], [12.68, 1.195, 13.48], [8.634, 3.053, 6.709], [5.598, 0.918, 5.114], [4.651, 6.725, 13.16], [7.999, 10.112, 9.62], [11.678, 8.668, 9.496], [0.958, 7.582, 11.551], [3.274, 1.026, 13.584], [9.757, 8.55, 5.632], [3.674, 12.903, 10.198], [3.762, 1.97, 2.047], [0.507, 3.228, 10.428], [0.214, 11.057, 11.622], [3.108, 5.392, 8.276], [8.406, 6.35, 11.377], [4.872, 2.586, 11.987], [12.538, 8.264, 6.074], [7.198, 10.797, 3.204], [12.313, 3.58, 2.241], [9.139, 12.929, 3.547], [10.472, 11.707, 7.224], [1.821, 8.556, 4.586], [3.992, 9.628, 8.403], [3.154, 1.161, 8.397], [2.142, 8.877, 0.403], [5.654, 8.402, 6.57]]}}, "structure_relaxed_by_dft": {"cubic_cell_side_angstrom": 14.135, "positions_angstrom": {"Sb": [[7.43, 0.586, 11.944], [12.36, 5.846, 3.821], [13.208, 6.205, 9.893], [2.847, 4.944, 11.92], [9.84, 0.621, 7.961], [5.408, 7.003, 10.626], [4.325, 4.778, 2.229], [9.406, 6.971, 8.655]], "Si": [[5.601, 9.625, 10.359], [0.386, 2.98, 3.804], [8.752, 8.991, 11.821], [7.0, 2.993, 4.949], [13.523, 3.52, 12.672], [0.868, 11.124, 4.904], [5.652, 1.287, 8.106], [12.316, 13.366, 5.887], [11.044, 1.073, 11.72], [3.096, 9.288, 2.255]], "Te": [[1.278, 13.734, 11.539], [1.531, 0.854, 3.029], [11.105, 1.443, 5.52], [8.568, 7.608, 1.169], [4.809, 11.156, 12.184], [9.496, 12.935, 0.936], [1.117, 4.648, 0.019], [11.422, 4.872, 12.79], [6.885, 4.234, 0.949], [11.132, 4.767, 8.652], [4.996, 7.792, 2.747], [2.745, 3.262, 6.335], [7.402, 9.736, 13.781], [0.382, 13.742, 7.099], [6.912, 13.838, 0.422], [6.364, 10.516, 6.101], [9.9, 12.978, 11.818], [5.511, 4.992, 4.78], [3.975, 11.707, 2.443], [0.197, 10.664, 0.345], [10.919, 9.124, 1.567], [0.23, 6.61, 7.294], [9.36, 2.915, 12.166], [12.714, 7.091, 1.294], [3.192, 12.124, 5.025], [6.342, 3.646, 8.647], [6.765, 13.495, 9.276], [11.248, 9.036, 12.197], [0.359, 10.83, 7.33], [13.05, 12.335, 3.703], [1.61, 5.153, 3.926], [14.063, 2.688, 6.36], [9.48, 5.706, 3.773], [8.134, 2.468, 2.773], [12.167, 1.211, 9.502], [12.947, 1.153, 13.404], [8.46, 3.892, 6.869], [6.208, 0.711, 5.711], [4.94, 6.646, 13.4], [8.017, 10.15, 9.691], [11.542, 8.799, 9.317], [2.373, 7.534, 10.576], [3.189, 0.928, 13.91], [9.291, 8.098, 5.241], [3.589, 12.83, 10.256], [4.13, 1.669, 2.427], [0.523, 3.576, 10.401], [13.801, 11.51, 11.949], [2.769, 5.878, 8.242], [8.326, 6.521, 11.333], [4.818, 2.127, 12.134], [11.868, 8.656, 5.885], [7.38, 10.343, 3.51], [12.419, 3.304, 2.488], [8.946, 12.634, 3.701], [10.59, 12.102, 7.235], [1.071, 8.915, 3.751], [3.993, 10.169, 8.447], [3.195, 1.532, 8.618], [2.262, 8.796, 14.065], [4.891, 8.105, 6.75]]}}, "run_times": ["a learned potential's quench at 0.5 K/ps in LAMMPS, 4 melts to a run, 4 runs (400 atoms): 3,813 to 3,825 s each on 4 vCPUs (Intel Xeon).", "a learned potential's quench of 6 small cells in LAMMPS (79 atoms): 218 s on 4 vCPUs (AMD EPYC).", "r²SCAN-D3 relaxation, 6 runs (79 to 81 atoms): 217 to 911 s each on 16 vCPUs (AMD EPYC, Intel Xeon).", "r²SCAN-D3 single point, 6 runs (79 to 81 atoms): 9 to 29 s each on 16 vCPUs (AMD EPYC, Intel Xeon).", "HSE06 single point, 6 runs (79 to 81 atoms): 29 to 92 s each on 16 vCPUs (AMD EPYC, Intel Xeon)."]}